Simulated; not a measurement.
{"formula": "PbSe", "space_group": "Fm-3m", "property": "large polarons", "method": {"name": "r²SCAN+rVV10, by Fröhlich's model and Feynman's solution of it, from the band masses, the Born charges and the vibrations at Γ, with the response to a field in r²SCAN", "program": "dft", "known_error": "In our tests on six simple semiconductors and halides, the electrons' coupling lay within 20% of the value that follows from measurements in five (listed by Devreese, arXiv:cond-mat/0004497) and was half of it in CuCl (whose measured phonon we took from memory), and holes, edges of d or f bands and compounds of Pb, Bi or Po weren't tested."}, "notes": ["Spin–orbit coupling is left out. Where the edge is made of the p, d or f levels of Pb or Se, it can change a mass severalfold, and the other values change with the mass.", "Masses are in electron masses, at the polar phonons' energy from each band edge, and α is the Fröhlich coupling. The model leaves out short-range forces, which can trap a carrier whatever its α.", "The remaining notes are on the crystal's structure and ground state.", "Without spin–orbit coupling, the gap in r²SCAN+rVV10 of a compound of Pb, Bi or Po can be far wider than the real one, as it is in PbTe and Bi₂Te₃.", "With spin–orbit coupling a gap in r²SCAN+rVV10 is usually too narrow, so it needn't be nearer the real one than the gap without."], "caution": "Some of these results are doubtful; see the notes after them.", "values": {"electron_frohlich_coupling": 0.537, "electron_polaron_binding_meV": 9.9, "electron_polaron_mass_m_e": 0.16, "hole_frohlich_coupling": 0.507, "hole_polaron_binding_meV": 9.4, "hole_polaron_mass_m_e": 0.14, "mean_longitudinal_polar_phonon_meV": 18}, "structure": {"cell": {"a": 6.139}, "sites": [["Pb", "4a", 0, 0, 0], ["Se", "4b", 0.5, 0.5, 0.5]], "relaxed_in": "r²SCAN+rVV10", "starting_structure": "a calculated one from the Materials Project"}, "ground_state": {"method": "r²SCAN+rVV10", "program": "dft", "energy_above_hull_meV_per_atom": 0, "magnetic_order": "none"}, "notes_on_the_results": {"notes": ["ε∞ is 17.61 and ε₀ is 195, and 1/ε∞ − 1/ε₀, as a mean over directions, is 0.0517. The longitudinal polar modes that screen most lie at about 18 meV.", "Electrons, at L: the conductivity mass is 0.14, and α uses ⟨√m⟩² = 0.15. Summed over the polar modes, α is 0.54, and with a mean phonon of 18 meV the length √(ħ/2mω) is 37.8 Å. The polaron is bound by 9.9 meV, and its mass is 0.16.", "Holes, at L: the conductivity mass is 0.13, and α uses ⟨√m⟩² = 0.13. Summed over the polar modes, α is 0.51, and with a mean phonon of 18 meV the length √(ħ/2mω) is 40.0 Å. The polaron is bound by 9.4 meV, and its mass is 0.14.", "With so narrow a calculated gap, ε∞ and a light band's mass can be far off, and the polarons' values with them.", "Spin–orbit coupling closes the gap in r²SCAN+rVV10, so these values, which leave it out, may be far off.", "The remaining notes are on the crystal's structure and ground state.", "The crystal's relaxation began in space group Pnma with 8 atoms in the primitive cell, and ended within 0.03 Å of the higher symmetry of space group Fm-3m.", "An estimate puts this formula's other structure higher. It rests on a stored DFT result in the DFT code's r²SCAN+rVV10."]}, "run_times": {"this_property": ["r²SCAN+rVV10 finite-difference Γ-point phonons with their ground state (2 atoms, 9×9×9 k-mesh): 26 s on 4 vCPUs (AMD EPYC).", "r²SCAN+rVV10 finite-difference Γ-point phonons with their ground state (2 atoms, 14×14×14 k-mesh): 18 s on 16 vCPUs (AMD EPYC).", "r²SCAN DFPT permittivity and Born charges with their ground state (2 atoms, 9×9×9 k-mesh, 12×12×12 k-mesh for the field's response in a reduced basis): 63 s on 4 vCPUs (AMD EPYC).", "r²SCAN+rVV10 single point with band energies (2 atoms, 7×7×7 k-mesh, bands at 42 k-points): 3 s on 4 vCPUs (AMD EPYC).", "Together these used 11 vCPU-minutes."]}}